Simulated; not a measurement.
{"formula": "SrSn(PO4)2", "space_group": "C2/c", "property": "point defect", "of": {"defect": "Li on Sr's site"}, "method": {"name": "r²SCAN supercell at one k-point, searched from several starting structures in PBEsol, corrected for its size, and set against HSE06's band edges", "program": "VASP 6.6.1, with our DFT code for the band edges and the permittivity, and pydefect 0.10.1 for the correction", "known_error": "Twenty-four acceptors' levels were 0.26 eV from measured ones on average, and mostly too deep, and localised holes were up to 0.8 eV too deep; formation energies were 0.5 eV off for Schottky and Frenkel pairs, nearly all in halides, and a like calculation of neutral oxygen vacancies was 0.8 eV off."}, "notes": ["Charges from +1 to −1 were calculated, in a supercell of 96 atoms whose images lie 9.7 Å apart. There, at one mean-value k-point, away from Γ, VASP relaxed nine defect structures with PBEsol, and then, with r²SCAN, the best at each charge that the defect held. A relaxation stops, often at its first step in the second functional, once it is predicted to gain under 4 meV more in the first or 8 meV in the second, and that gain is counted. One that runs out of steps may have up to 50 meV left. The size correction (after Kumagai and Oba) uses a static permittivity of 6.5 to 9.5 by axis.", "The remaining notes are on the crystal's structure and ground state.", "The gap in r²SCAN is typically 20 to 30% too narrow, by our tests."], "caution": "Some of these results are doubtful; see the notes after them.", "values": {"host_band_gap_eV": 5.83, "stable_charges": [0, -1], "further_charges_may_be_stable": true, "transition_levels": [{"charges": "0/-1", "above_valence_band_eV": 1.65, "below_conduction_band_eV": 4.17, "kind": "hole localised at the defect"}], "formation_energy_with_fermi_level_at_valence_band_top_eV": {"0": 1.94, "-1": 3.59}, "formation_energy_with_fermi_level_in_mid_gap_eV": 0.68, "growth_for_these_energies": {"favours_the_defect": "most", "chemical_potentials_from_elements_at_0_K_eV": {"Li": -3.65, "Sr": -7.47}, "in_equilibrium_with": ["O₂ gas at 1000 K and 1 bar", "solid SrSn₄(PO₄)₆ (structure by analogy)", "solid Li₄P₂O₇ from the Materials Project", "solid SnP₂O₇ from the Materials Project"]}, "unpaired_electrons": {"0": 1, "-1": 0}, "capture_of_a_carrier": {"charge_before": 0, "captures": "electron", "zero_phonon_line_eV": 4.17, "relaxation_energy_eV": 1.45, "mean_phonon_energy_meV": 86, "huang_rhys_factor": 16.9, "classical_barrier_to_nonradiative_capture_eV": 1.27, "emission_peak_if_radiative_eV": 2.72, "emission_width_at_300_K_eV": 0.86}}, "structure": {"cell": {"a": 16.746, "b": 5.24, "c": 8.133, "beta": 115.98}, "sites": [["Sr", "4e", 0, 0.6796, 0.25], ["Sn", "4c", 0.25, 0.25, 0], ["P", "8f", 0.1416, 0.2383, 0.258], ["O", "8f", 0.0513, 0.2801, 0.1012], ["O", "8f", 0.1416, 0.0197, 0.8544], ["O", "8f", 0.1584, 0.459, 0.3983], ["O", "8f", 0.2209, 0.2297, 0.2127]], "relaxed_in": "r²SCAN", "starting_structure": "a measured one from the Crystallography Open Database"}, "ground_state": {"method": "r²SCAN", "program": "our DFT code", "energy_above_hull_meV_per_atom": 0, "magnetic_order": "none"}, "notes_on_the_results": {"notes": ["Aligned by the mean electrostatic potential, HSE06's valence-band top lies 0.84 eV below r²SCAN's, and its conduction-band bottom 0.30 eV above r²SCAN's, whose gap is 4.69 eV with the supercell's settings. These values leave out spin–orbit coupling, which hardly changes the ground state's gap. Unless it is said below, a deep level stays put while those edges move, so its depth changes by that edge's shift.", "At the level (0/−1) the hole is localised on a single O (one with 1 P and 1 Sr neighbours). Its energy is taken from the orbital that it empties, in the distorted cell with that orbital filled, since r²SCAN would spread it out, and moves with the valence-band top from r²SCAN to HSE06. It isn't known whether the defect can turn positive, since no starting structure put a second hole into the first one's distortion.", "At a charge of −1, it has 3 O at 1.92 to 2.13 Å, where Sr had 8 O at 2.61 to 2.74 Å (of which 5 O are now 2.95 to 3.85 Å away), and lies 1.1 Å off the site. At a charge of 0 the defect has the localised hole. 78% of its orbital is on one O, with 16% in all on two more O nearby. The first O's bond to P, of 1.49 Å, lengthens by 0.09 Å, and its bond to Sr, of 2.54 Å, lengthens by 0.23 Å. Farther out, one Li at 3.10 Å moves most, by 0.60 Å.", "At a charge of 0 the defect can capture an electron from the conduction-band bottom, which frees 4.17 eV. The atoms then move, by 3.4 amu^½ Å in mass-weighted distance, and give 1.45 eV to phonons, so the emission peaks at 2.72 eV. Of that relaxation, 0.35 eV is the correction for the cell's size, mostly for the ions' polarisation beyond it. The motion and its forces are only those within the cell. By the forces that set off that motion, the phonons' mean energy is 86 meV, and so the Huang–Rhys factor is 17. That makes the band 0.83 eV wide at half its height in the cold, and 0.86 eV at 300 K. The two states' parabolas cross 1.3 eV up, which is the classical barrier to capture without light. Any error in HSE06's gap passes into these energies. Stiff modes rule the phonons' mean energy, so the Huang–Rhys factor is a lower bound. The electron is taken from its band's edge, though by this method it first traps itself in this crystal, by 1.01 eV, which would lower the zero-phonon line by as much. In our tests in GaN, this method's emission peaks were 0.15 to 0.9 eV too low.", "By this method a hole also traps itself in the perfect crystal, by 0.99 eV, so no more than the rest of its depth binds it to the defect.", "O₂ is taken as no richer than at 1000 K and 1 bar, and all else is at 0 K. With the Fermi level less than 2.24 eV below the conduction-band bottom its energy is below zero, so it would form until it had pushed the Fermi level back.", "Only the nearest neighbours are listed, so longer bonds may be left out. HSE06 often makes so wide a gap too narrow, by a few tenths of an eV or, in the widest, by over 2 eV, so levels may lie further from one edge or both than is given, and one just inside the true gap may be missed. The edges' error also passes into the formation energies of charged states, and of those with a shallow or localised carrier."]}, "run_times": {"this_property": ["Our DFT code, r²SCAN single point (24 atoms, 36 k-points): 17 s on 4 vCPUs (AMD EPYC).", "Our DFT code, HSE06 single point (24 atoms, 16 k-points): 40 s on 16 vCPUs (AMD EPYC).", "Our DFT code, r²SCAN single point with band energies (24 atoms, 72 k-points, bands at 4 k-points): 8 s on 16 vCPUs (AMD EPYC).", "Our DFT code, r²SCAN DFPT Γ-point phonons, permittivity and Born charges with their ground state (24 atoms, 36 k-points, further k-points of its own for the field's response): 44 s on 16 vCPUs (AMD EPYC).", "pydefect, finite-size charge corrections, 17 runs: 2 to 6 s each on 4 vCPUs, summing to 62 s.", "Its runs, timed or not, include those on the perfect crystal, and any on an element, but not those behind its hull of competing phases."]}}